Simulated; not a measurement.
{"material": "amorphous GeSiO₄ on GaN", "family": "amorphous insulators on GaN and silicon carbide", "design": {"channel": "GaN", "host": "Ge", "guest": "Si", "share": 0.5, "nitrogen": 0}, "what": "one periodic stack of amorphous GeSiO₄ and GaN(0001), with two interfaces", "formula": "Ga120Ge20H18N120O89Si20", "method": "Quenched from the melt with the learned potential PET-MAD, and partly relaxed in r²SCAN with the channel's inner planes held. The barriers use this stack's line-up, HSE06 edges for the channel, and dielectric-dependent PBE0 edges for the vibrating glass. The channel is two mirrored halves, whose backs are capped with hydrogen and face each other across a gap.", "check_against_measurements": {"summary": "Barriers for holes were compared with 18 photoemission values from three groups, mostly of simple oxides on GaN. A change of insulator within one group's values was 0.63 eV off, against 1.03 eV for predicting no change, but among the metal oxides alone it was hardly better than predicting no change. Barriers for electrons failed the same check (1.6 eV off, no better than no change), and oxynitrides, the interface's own dipole and the other properties are unchecked.", "properties": {"barrier for holes": {"bar": "missed, with an error in a change of 0.63 eV, where 0.5 was allowed and predicting no change gives 1.03", "least_change_taken_as_resolved": "0.65 eV"}}, "failed": {"barrier for electrons": "an error in a change of 1.63 eV, against a bar of 0.50 and 1.60 for predicting no change"}}, "known_limit": "Against 12 measured cases on GaN and SiC, ten of this method's conduction edges were within about 0.8 eV, as often high as low. MgO's was about 3 eV too low, and that of an oxide of Al and Ti 1.5 eV too high. So a change in the barrier for electrons between insulators was no better than predicting none.", "caveats": ["By our own rule, a cell is partly crystallised if its cations' strongest Bragg peak is over half a perfect crystal's. Glassy ones have 0.15 to 0.4 of it, and some lie between.", "The hybrid's gaps of these glasses can miss those of real films by about 2 eV either way. Silica's is 9.9 eV against a measured 8.9 (Afanas'ev and Stesmans, 2000), and MgO's barriers on GaN are 2.3 eV for holes and 0.1 for electrons, against a measured 1.2 and 2.8 (Supardan and colleagues, 2019)."], "against_photoemission": "This very pair wasn't compared. In the check's SiO₂ on GaN, the barrier for holes is within 0.1 eV of the median of 2 series of measurements (whose values span 1.2 eV). This design may miss by another amount.", "quench_ps": 13.8, "partly_crystallised": false, "strongest_bragg_peak_of_the_cations": 0.256, "barriers_ev": {"electrons": 2.728, "holes": 2.335}, "r2scan_gap_at_one_k_point_ev": 1.988, "largest_force_left_ev_angstrom": 0.052, "structure_from_learned_potential": {"lattice_angstrom": [[9.567, 5.524, 0.0], [-9.567, 5.524, 0.0], [0.0, 0.0, 49.641]], "sites_fractional": [["Ga", 0.0018, 0.5092, 0.5666], ["Ga", 0.1714, 0.8432, 0.5669], ["Ga", 0.9991, 0.9947, 0.5657], ["Ga", 0.1677, 0.3343, 0.5596], ["Ga", 0.3333, 0.6679, 0.5654], ["Ga", 0.3408, 0.1715, 0.5677], ["Ga", 0.5028, 0.5008, 0.5641], ["Ga", 0.6677, 0.8331, 0.5628], ["Ga", 0.5029, 0.9994, 0.5638], ["Ga", 0.6657, 0.3313, 0.5658], ["Ga", 0.8298, 0.6599, 0.5637], ["Ga", 0.8338, 0.165, 0.5658], ["N", 0.1689, 0.6747, 0.553], ["N", 0.338, 0.0058, 0.5525], ["N", 0.1671, 0.1643, 0.5541], ["N", 0.3334, 0.4998, 0.5515], ["N", 0.5003, 0.8289, 0.5511], ["N", 0.5021, 0.3353, 0.5517], ["N", 0.668, 0.6679, 0.551], ["N", 0.8365, 0.0002, 0.5521], ["N", 0.6711, 0.1666, 0.5521], ["N", 0.8322, 0.4946, 0.5515], ["N", 0.9991, 0.8304, 0.5526], ["N", 0.0008, 0.3377, 0.5538], ["Ga", 0.1668, 0.6683, 0.5136], ["Ga", 0.3337, 0.0007, 0.5133], ["Ga", 0.1674, 0.1649, 0.513], ["Ga", 0.3349, 0.5016, 0.5122], ["Ga", 0.4997, 0.8324, 0.5124], ["Ga", 0.5005, 0.3333, 0.513], ["Ga", 0.6671, 0.6667, 0.5123], ["Ga", 0.834, 0.0001, 0.5128], ["Ga", 0.6672, 0.1671, 0.513], ["Ga", 0.8327, 0.4986, 0.5128], ["Ga", 0.0001, 0.8324, 0.5132], ["Ga", 0.9984, 0.3343, 0.513], ["N", 0.0, 0.5, 0.5], ["N", 0.1667, 0.8333, 0.5], ["N", 0.0, 0.0, 0.5], ["N", 0.1667, 0.3333, 0.5], ["N", 0.3333, 0.6667, 0.5], ["N", 0.3333, 0.1667, 0.5], ["N", 0.5, 0.5, 0.5], ["N", 0.6667, 0.8333, 0.5], ["N", 0.5, 0.0, 0.5], ["N", 0.6667, 0.3333, 0.5], ["N", 0.8333, 0.6667, 0.5], ["N", 0.8333, 0.1667, 0.5], ["Ga", 0.0, 0.5, 0.4606], ["Ga", 0.1667, 0.8333, 0.4606], ["Ga", 0.0, 0.0, 0.4606], ["Ga", 0.1667, 0.3333, 0.4606], ["Ga", 0.3333, 0.6667, 0.4606], ["Ga", 0.3333, 0.1667, 0.4606], ["Ga", 0.5, 0.5, 0.4606], ["Ga", 0.6667, 0.8333, 0.4606], ["Ga", 0.5, 0.0, 0.4606], ["Ga", 0.6667, 0.3333, 0.4606], ["Ga", 0.8333, 0.6667, 0.4606], ["Ga", 0.8333, 0.1667, 0.4606], ["N", 0.1667, 0.6667, 0.4477], ["N", 0.3333, 1.0, 0.4477], ["N", 0.1667, 0.1667, 0.4477], ["N", 0.3333, 0.5, 0.4477], ["N", 0.5, 0.8333, 0.4477], ["N", 0.5, 0.3333, 0.4477], ["N", 0.6667, 0.6667, 0.4477], ["N", 0.8333, 1.0, 0.4477], ["N", 0.6667, 0.1667, 0.4477], ["N", 0.8333, 0.5, 0.4477], ["N", 0.0, 0.8333, 0.4477], ["N", 1.0, 0.3333, 0.4477], ["Ga", 0.1667, 0.6667, 0.4083], ["Ga", 0.3333, 1.0, 0.4083], ["Ga", 0.1667, 0.1667, 0.4083], ["Ga", 0.3333, 0.5, 0.4083], ["Ga", 0.5, 0.8333, 0.4083], ["Ga", 0.5, 0.3333, 0.4083], ["Ga", 0.6667, 0.6667, 0.4083], ["Ga", 0.8333, 1.0, 0.4083], ["Ga", 0.6667, 0.1667, 0.4083], ["Ga", 0.8333, 0.5, 0.4083], ["Ga", 0.0, 0.8333, 0.4083], ["Ga", 1.0, 0.3333, 0.4083], ["N", 0.0, 0.5, 0.3954], ["N", 0.1667, 0.8333, 0.3954], ["N", 0.0, 0.0, 0.3954], ["N", 0.1667, 0.3333, 0.3954], ["N", 0.3333, 0.6667, 0.3954], ["N", 0.3333, 0.1667, 0.3954], ["N", 0.5, 0.5, 0.3954], ["N", 0.6667, 0.8333, 0.3954], ["N", 0.5, 0.0, 0.3954], ["N", 0.6667, 0.3333, 0.3954], ["N", 0.8333, 0.6667, 0.3954], ["N", 0.8333, 0.1667, 0.3954], ["Ga", 0.0, 0.5, 0.3559], ["Ga", 0.1667, 0.8333, 0.3559], ["Ga", 0.0, 0.0, 0.3559], ["Ga", 0.1667, 0.3333, 0.3559], ["Ga", 0.3333, 0.6667, 0.3559], ["Ga", 0.3333, 0.1667, 0.3559], ["Ga", 0.5, 0.5, 0.3559], ["Ga", 0.6667, 0.8333, 0.3559], ["Ga", 0.5, 0.0, 0.3559], ["Ga", 0.6667, 0.3333, 0.3559], ["Ga", 0.8333, 0.6667, 0.3559], ["Ga", 0.8333, 0.1667, 0.3559], ["N", 0.1667, 0.6667, 0.343], ["N", 0.3333, 1.0, 0.343], ["N", 0.1667, 0.1667, 0.343], ["N", 0.3333, 0.5, 0.343], ["N", 0.5, 0.8333, 0.343], ["N", 0.5, 0.3333, 0.343], ["N", 0.6667, 0.6667, 0.343], ["N", 0.8333, 1.0, 0.343], ["N", 0.6667, 0.1667, 0.343], ["N", 0.8333, 0.5, 0.343], ["N", 0.0, 0.8333, 0.343], ["N", 1.0, 0.3333, 0.343], ["H", 0.3333, 1.0, 0.3225], ["H", 0.1667, 0.1667, 0.3225], ["H", 0.3333, 0.5, 0.3225], ["H", 0.5, 0.8333, 0.3225], ["H", 0.6667, 0.6667, 0.3225], ["H", 0.6667, 0.1667, 0.3225], ["H", 0.8333, 0.5, 0.3225], ["H", 0.0, 0.8333, 0.3225], ["H", 1.0, 0.3333, 0.3225], ["Ga", 0.9992, 0.4985, 0.0], ["Ga", 0.1641, 0.8302, 0.0006], ["Ga", 0.0034, 0.0061, 0.9999], ["Ga", 0.1752, 0.339, 0.0011], ["Ga", 0.3337, 0.6705, 0.0016], ["Ga", 0.3362, 0.168, 0.9988], ["Ga", 0.508, 0.5006, 0.0019], ["Ga", 0.6631, 0.8311, 0.9997], ["Ga", 0.4984, 0.0039, 0.9975], ["Ga", 0.6674, 0.337, 0.9971], ["Ga", 0.8321, 0.6685, 0.0063], ["Ga", 0.8373, 0.1674, 0.9978], ["N", 0.1644, 0.6634, 0.0139], ["N", 0.3303, 0.9983, 0.0124], ["N", 0.1716, 0.1707, 0.013], ["N", 0.3427, 0.5077, 0.0135], ["N", 0.4993, 0.8385, 0.0123], ["N", 0.5035, 0.3318, 0.0133], ["N", 0.6696, 0.6722, 0.0154], ["N", 0.8313, 0.9997, 0.0118], ["N", 0.6706, 0.1696, 0.0107], ["N", 0.8349, 0.5019, 0.0127], ["N", 0.0001, 0.8374, 0.0131], ["N", 0.0018, 0.3334, 0.0123], ["Ga", 0.1663, 0.666, 0.0527], ["Ga", 0.3338, 0.0003, 0.0517], ["Ga", 0.1683, 0.1673, 0.0521], ["Ga", 0.3348, 0.5013, 0.0527], ["Ga", 0.5002, 0.835, 0.0518], ["Ga", 0.5007, 0.3325, 0.0521], ["Ga", 0.666, 0.6678, 0.0539], ["Ga", 0.8327, 0.0001, 0.0515], ["Ga", 0.6673, 0.1668, 0.0508], ["Ga", 0.833, 0.4983, 0.0526], ["Ga", 0.0014, 0.8355, 0.0529], ["Ga", 0.9997, 0.3326, 0.0519], ["N", 0.0, 0.5, 0.0652], ["N", 0.1667, 0.8333, 0.0652], ["N", 0.0, 0.0, 0.0652], ["N", 0.1667, 0.3333, 0.0652], ["N", 0.3333, 0.6667, 0.0652], ["N", 0.3333, 0.1667, 0.0652], ["N", 0.5, 0.5, 0.0652], ["N", 0.6667, 0.8333, 0.0652], ["N", 0.5, 0.0, 0.0652], ["N", 0.6667, 0.3333, 0.0652], ["N", 0.8333, 0.6667, 0.0652], ["N", 0.8333, 0.1667, 0.0652], ["Ga", 0.0, 0.5, 0.1046], ["Ga", 0.1667, 0.8333, 0.1046], ["Ga", 0.0, 0.0, 0.1046], ["Ga", 0.1667, 0.3333, 0.1046], ["Ga", 0.3333, 0.6667, 0.1046], ["Ga", 0.3333, 0.1667, 0.1046], ["Ga", 0.5, 0.5, 0.1046], ["Ga", 0.6667, 0.8333, 0.1046], ["Ga", 0.5, 0.0, 0.1046], ["Ga", 0.6667, 0.3333, 0.1046], ["Ga", 0.8333, 0.6667, 0.1046], ["Ga", 0.8333, 0.1667, 0.1046], ["N", 0.1667, 0.6667, 0.1175], ["N", 0.3333, 1.0, 0.1175], ["N", 0.1667, 0.1667, 0.1175], ["N", 0.3333, 0.5, 0.1175], ["N", 0.5, 0.8333, 0.1175], ["N", 0.5, 0.3333, 0.1175], ["N", 0.6667, 0.6667, 0.1175], ["N", 0.8333, 1.0, 0.1175], ["N", 0.6667, 0.1667, 0.1175], ["N", 0.8333, 0.5, 0.1175], ["N", 0.0, 0.8333, 0.1175], ["N", 1.0, 0.3333, 0.1175], ["Ga", 0.1667, 0.6667, 0.157], ["Ga", 0.3333, 1.0, 0.157], ["Ga", 0.1667, 0.1667, 0.157], ["Ga", 0.3333, 0.5, 0.157], ["Ga", 0.5, 0.8333, 0.157], ["Ga", 0.5, 0.3333, 0.157], ["Ga", 0.6667, 0.6667, 0.157], ["Ga", 0.8333, 1.0, 0.157], ["Ga", 0.6667, 0.1667, 0.157], ["Ga", 0.8333, 0.5, 0.157], ["Ga", 0.0, 0.8333, 0.157], ["Ga", 1.0, 0.3333, 0.157], ["N", 0.0, 0.5, 0.1699], ["N", 0.1667, 0.8333, 0.1699], ["N", 0.0, 0.0, 0.1699], ["N", 0.1667, 0.3333, 0.1699], ["N", 0.3333, 0.6667, 0.1699], ["N", 0.3333, 0.1667, 0.1699], ["N", 0.5, 0.5, 0.1699], ["N", 0.6667, 0.8333, 0.1699], ["N", 0.5, 0.0, 0.1699], ["N", 0.6667, 0.3333, 0.1699], ["N", 0.8333, 0.6667, 0.1699], ["N", 0.8333, 0.1667, 0.1699], ["Ga", 0.0, 0.5, 0.2093], ["Ga", 0.1667, 0.8333, 0.2093], ["Ga", 0.0, 0.0, 0.2093], ["Ga", 0.1667, 0.3333, 0.2093], ["Ga", 0.3333, 0.6667, 0.2093], ["Ga", 0.3333, 0.1667, 0.2093], ["Ga", 0.5, 0.5, 0.2093], ["Ga", 0.6667, 0.8333, 0.2093], ["Ga", 0.5, 0.0, 0.2093], ["Ga", 0.6667, 0.3333, 0.2093], ["Ga", 0.8333, 0.6667, 0.2093], ["Ga", 0.8333, 0.1667, 0.2093], ["N", 0.1667, 0.6667, 0.2222], ["N", 0.3333, 1.0, 0.2222], ["N", 0.1667, 0.1667, 0.2222], ["N", 0.3333, 0.5, 0.2222], ["N", 0.5, 0.8333, 0.2222], ["N", 0.5, 0.3333, 0.2222], ["N", 0.6667, 0.6667, 0.2222], ["N", 0.8333, 1.0, 0.2222], ["N", 0.6667, 0.1667, 0.2222], ["N", 0.8333, 0.5, 0.2222], ["N", 0.0, 0.8333, 0.2222], ["N", 1.0, 0.3333, 0.2222], ["H", 0.3333, 1.0, 0.2427], ["H", 0.1667, 0.1667, 0.2427], ["H", 0.3333, 0.5, 0.2427], ["H", 0.5, 0.8333, 0.2427], ["H", 0.6667, 0.6667, 0.2427], ["H", 0.6667, 0.1667, 0.2427], ["H", 0.8333, 0.5, 0.2427], ["H", 0.0, 0.8333, 0.2427], ["H", 1.0, 0.3333, 0.2427], ["Si", 0.414, 0.5396, 0.7011], ["O", 0.4058, 0.6794, 0.7007], ["Ge", 0.5227, 0.8291, 0.8723], ["O", 0.3288, 0.3815, 0.8656], ["O", 0.8696, 0.9889, 0.6515], ["Si", 0.0252, 0.0712, 0.6665], ["O", 0.8018, 0.9855, 0.7471], ["Si", 0.9135, 0.8151, 0.8141], ["O", 0.6636, 0.0068, 0.7911], ["O", 0.4864, 0.0095, 0.9609], ["O", 0.047, 0.2247, 0.9234], ["Si", 0.0765, 0.9166, 0.6235], ["O", 0.8555, 0.3262, 0.9166], ["O", 0.2147, 0.3782, 0.9655], ["O", 0.5985, 0.1413, 0.83], ["Ge", 0.4305, 0.1061, 0.9417], ["O", 0.4064, 0.2674, 0.8252], ["O", 0.229, 0.532, 0.6487], ["O", 0.7053, 0.8345, 0.6019], ["O", 0.0443, 0.6843, 0.7543], ["O", 0.5594, 0.8922, 0.8391], ["O", 0.4832, 0.5128, 0.6749], ["Si", 0.6099, 0.5011, 0.6625], ["O", 0.0094, 0.3966, 0.6831], ["Si", 0.84, 0.9071, 0.8899], ["O", 0.8882, 0.1749, 0.9604], ["O", 0.6398, 0.2949, 0.6017], ["O", 0.5964, 0.5502, 0.8756], ["Si", 0.9463, 0.0817, 0.8379], ["O", 0.7201, 0.8939, 0.7006], ["Ge", 0.8879, 0.5, 0.684], ["Si", 0.6616, 0.0384, 0.8231], ["Si", 0.5864, 0.6428, 0.9486], ["O", 0.1027, 0.2334, 0.6562], ["O", 0.7897, 0.6177, 0.5995], ["O", 0.5259, 0.8675, 0.748], ["Si", 0.9583, 0.0866, 0.9419], ["O", 0.8505, 0.7654, 0.8851], ["O", 0.3701, 0.2212, 0.6031], ["Si", 0.7247, 0.6169, 0.897], ["O", 0.0987, 0.4969, 0.7305], ["O", 0.505, 0.9581, 0.692], ["O", 0.1564, 0.7133, 0.9141], ["O", 0.9195, 0.9639, 0.8154], ["Ge", 0.114, 0.6608, 0.7251], ["Si", 0.8924, 0.6476, 0.764], ["O", 0.7614, 0.6912, 0.8243], ["O", 0.6823, 0.8716, 0.8856], ["O", 0.1162, 0.0124, 0.6507], ["O", 0.9631, 0.2232, 0.7292], ["O", 0.4319, 0.5688, 0.9341], ["O", 0.5459, 0.3642, 0.6447], ["O", 0.1192, 0.7806, 0.9655], ["O", 0.8601, 0.146, 0.602], ["O", 0.7991, 0.138, 0.6943], ["Ge", 0.4823, 0.967, 0.6313], ["O", 0.6468, 0.9947, 0.6443], ["O", 0.8758, 0.963, 0.9206], ["O", 0.9395, 0.0231, 0.8681], ["O", 0.5153, 0.9553, 0.5979], ["Si", 0.1958, 0.9315, 0.8434], ["O", 0.7669, 0.5029, 0.9063], ["O", 0.498, 0.7044, 0.6381], ["Ge", 0.6669, 0.9859, 0.6795], ["O", 0.1836, 0.9229, 0.6007], ["Si", 0.5045, 0.2483, 0.6209], ["Si", 0.46, 0.5383, 0.8606], ["O", 0.5849, 0.5264, 0.9684], ["O", 0.6258, 0.7857, 0.9643], ["O", 0.9226, 0.776, 0.7833], ["Ge", 0.6255, 0.3821, 0.7737], ["O", 0.2553, 0.4085, 0.6993], ["O", 0.3074, 0.9825, 0.8182], ["O", 0.2922, 0.6525, 0.9631], ["O", 0.6901, 0.6721, 0.9243], ["O", 0.5984, 0.3585, 0.7389], ["O", 0.2757, 0.8085, 0.7244], ["O", 0.3, 0.6306, 0.6004], ["O", 0.4801, 0.5753, 0.8285], ["O", 0.6392, 0.7653, 0.7813], ["O", 0.0243, 0.6606, 0.6951], ["O", 0.8388, 0.3917, 0.713], ["O", 0.0417, 0.8267, 0.8317], ["Ge", 0.7219, 0.3579, 0.9274], ["O", 0.7044, 0.6431, 0.6455], ["Ge", 0.653, 0.518, 0.7237], ["O", 0.8451, 0.4803, 0.65], ["O", 0.9949, 0.7606, 0.6357], ["Ge", 0.4401, 0.8323, 0.7174], ["Ge", 0.6108, 0.6346, 0.8043], ["O", 0.4637, 0.1088, 0.6388], ["Si", 0.3386, 0.6664, 0.6315], ["O", 0.8221, 0.1178, 0.8341], ["Ge", 0.1424, 0.6607, 0.9473], ["Ge", 0.2841, 0.8684, 0.899], ["Si", 0.9699, 0.3579, 0.7163], ["Ge", 0.9029, 0.5943, 0.6214], ["O", 0.2958, 0.0027, 0.9188], ["O", 0.5566, 0.2232, 0.9186], ["O", 0.2113, 0.0695, 0.8586], ["O", 0.7058, 0.5072, 0.6894], ["Si", 0.8579, 0.0549, 0.7158], ["O", 0.0096, 0.4913, 0.9614], ["O", 0.98, 0.9718, 0.6045], ["O", 0.4529, 0.8935, 0.8959], ["O", 0.558, 0.4868, 0.7843], ["O", 0.9981, 0.5393, 0.6026], ["O", 0.5027, 0.5285, 0.5999], ["Si", 0.2807, 0.5115, 0.9462], ["Ge", 0.2602, 0.2345, 0.8453], ["Ge", 0.8315, 0.9979, 0.6182], ["O", 0.1595, 0.4905, 0.925], ["O", 0.2283, 0.8468, 0.8658], ["Ge", 0.6101, 0.6673, 0.6197], ["O", 0.1027, 0.2149, 0.8326], ["O", 0.4176, 0.648, 0.8732], ["Si", 0.6641, 0.9082, 0.7663], ["O", 0.02, 0.0278, 0.9639], ["O", 0.3378, 0.8079, 0.6412], ["O", 0.3685, 0.1879, 0.9629], ["O", 0.5305, 0.2092, 0.7834], ["O", 0.8078, 0.4925, 0.7784], ["Ge", 0.1571, 0.3941, 0.6705], ["O", 0.8013, 0.6515, 0.7382], ["Ge", 0.458, 0.1471, 0.8152], ["O", 0.5116, 0.545, 0.7259], ["O", 0.9912, 0.0502, 0.6983], ["O", 0.7254, 0.3634, 0.9624], ["Ge", 0.9922, 0.341, 0.9358]]}, "structure_after_r2scan": {"lattice_angstrom": [[9.567, 5.524, 0.0], [-9.567, 5.524, 0.0], [0.0, 0.0, 49.641]], "sites_fractional": [["Ga", 0.9999, 0.5079, 0.5673], ["Ga", 0.1696, 0.8428, 0.5672], ["Ga", 0.9978, 0.9932, 0.5655], ["Ga", 0.1676, 0.3353, 0.5605], ["Ga", 0.3306, 0.667, 0.5656], ["Ga", 0.3381, 0.1713, 0.5673], ["Ga", 0.501, 0.5005, 0.564], ["Ga", 0.6655, 0.8308, 0.5629], ["Ga", 0.5001, 0.9979, 0.5643], ["Ga", 0.6625, 0.3296, 0.5665], ["Ga", 0.8278, 0.6578, 0.5642], ["Ga", 0.8322, 0.1637, 0.566], ["N", 0.1661, 0.6737, 0.5532], ["N", 0.3356, 0.0051, 0.5526], ["N", 0.1648, 0.1642, 0.554], ["N", 0.3324, 0.5002, 0.5514], ["N", 0.4989, 0.8281, 0.5514], ["N", 0.5005, 0.3349, 0.5517], ["N", 0.6672, 0.6669, 0.5511], ["N", 0.8347, 0.9984, 0.5522], ["N", 0.6686, 0.165, 0.5526], ["N", 0.8299, 0.4925, 0.5519], ["N", 0.9972, 0.8289, 0.5527], ["N", 0.9995, 0.3365, 0.5541], ["Ga", 0.1663, 0.6682, 0.5138], ["Ga", 0.3334, 0.0005, 0.5135], ["Ga", 0.1671, 0.1651, 0.5131], ["Ga", 0.3346, 0.5015, 0.5123], ["Ga", 0.4995, 0.8323, 0.5126], ["Ga", 0.5006, 0.3334, 0.5131], ["Ga", 0.6671, 0.6666, 0.5124], ["Ga", 0.8336, 0.9999, 0.5129], ["Ga", 0.6667, 0.1669, 0.5134], ["Ga", 0.8324, 0.4982, 0.5132], ["Ga", 0.9998, 0.832, 0.5133], ["Ga", 0.9984, 0.3344, 0.5133], ["N", 0.0, 0.5, 0.5], ["N", 0.1667, 0.8333, 0.5], ["N", 0.0, 0.0, 0.5], ["N", 0.1667, 0.3333, 0.5], ["N", 0.3333, 0.6667, 0.5], ["N", 0.3333, 0.1667, 0.5], ["N", 0.5, 0.5, 0.5], ["N", 0.6667, 0.8333, 0.5], ["N", 0.5, 0.0, 0.5], ["N", 0.6667, 0.3333, 0.5], ["N", 0.8333, 0.6667, 0.5], ["N", 0.8333, 0.1667, 0.5], ["Ga", 0.0, 0.5, 0.4606], ["Ga", 0.1667, 0.8333, 0.4606], ["Ga", 0.0, 0.0, 0.4606], ["Ga", 0.1667, 0.3333, 0.4606], ["Ga", 0.3333, 0.6667, 0.4606], ["Ga", 0.3333, 0.1667, 0.4606], ["Ga", 0.5, 0.5, 0.4606], ["Ga", 0.6667, 0.8333, 0.4606], ["Ga", 0.5, 0.0, 0.4606], ["Ga", 0.6667, 0.3333, 0.4606], ["Ga", 0.8333, 0.6667, 0.4606], ["Ga", 0.8333, 0.1667, 0.4606], ["N", 0.1667, 0.6667, 0.4477], ["N", 0.3333, 1.0, 0.4477], ["N", 0.1667, 0.1667, 0.4477], ["N", 0.3333, 0.5, 0.4477], ["N", 0.5, 0.8333, 0.4477], ["N", 0.5, 0.3333, 0.4477], ["N", 0.6667, 0.6667, 0.4477], ["N", 0.8333, 1.0, 0.4477], ["N", 0.6667, 0.1667, 0.4477], ["N", 0.8333, 0.5, 0.4477], ["N", 0.0, 0.8333, 0.4477], ["N", 1.0, 0.3333, 0.4477], ["Ga", 0.1667, 0.6667, 0.4083], ["Ga", 0.3333, 1.0, 0.4083], ["Ga", 0.1667, 0.1667, 0.4083], ["Ga", 0.3333, 0.5, 0.4083], ["Ga", 0.5, 0.8333, 0.4083], ["Ga", 0.5, 0.3333, 0.4083], ["Ga", 0.6667, 0.6667, 0.4083], ["Ga", 0.8333, 1.0, 0.4083], ["Ga", 0.6667, 0.1667, 0.4083], ["Ga", 0.8333, 0.5, 0.4083], ["Ga", 0.0, 0.8333, 0.4083], ["Ga", 1.0, 0.3333, 0.4083], ["N", 0.0, 0.5, 0.3954], ["N", 0.1667, 0.8333, 0.3954], ["N", 0.0, 0.0, 0.3954], ["N", 0.1667, 0.3333, 0.3954], ["N", 0.3333, 0.6667, 0.3954], ["N", 0.3333, 0.1667, 0.3954], ["N", 0.5, 0.5, 0.3954], ["N", 0.6667, 0.8333, 0.3954], ["N", 0.5, 0.0, 0.3954], ["N", 0.6667, 0.3333, 0.3954], ["N", 0.8333, 0.6667, 0.3954], ["N", 0.8333, 0.1667, 0.3954], ["Ga", 0.0, 0.5, 0.3559], ["Ga", 0.1667, 0.8333, 0.3559], ["Ga", 0.0, 0.0, 0.3559], ["Ga", 0.1667, 0.3333, 0.3559], ["Ga", 0.3333, 0.6667, 0.3559], ["Ga", 0.3333, 0.1667, 0.3559], ["Ga", 0.5, 0.5, 0.3559], ["Ga", 0.6667, 0.8333, 0.3559], ["Ga", 0.5, 0.0, 0.3559], ["Ga", 0.6667, 0.3333, 0.3559], ["Ga", 0.8333, 0.6667, 0.3559], ["Ga", 0.8333, 0.1667, 0.3559], ["N", 0.1667, 0.6667, 0.343], ["N", 0.3333, 1.0, 0.343], ["N", 0.1667, 0.1667, 0.343], ["N", 0.3333, 0.5, 0.343], ["N", 0.5, 0.8333, 0.343], ["N", 0.5, 0.3333, 0.343], ["N", 0.6667, 0.6667, 0.343], ["N", 0.8333, 1.0, 0.343], ["N", 0.6667, 0.1667, 0.343], ["N", 0.8333, 0.5, 0.343], ["N", 0.0, 0.8333, 0.343], ["N", 1.0, 0.3333, 0.343], ["H", 0.3333, 1.0, 0.3225], ["H", 0.1667, 0.1667, 0.3225], ["H", 0.3333, 0.5, 0.3225], ["H", 0.5, 0.8333, 0.3225], ["H", 0.6667, 0.6667, 0.3225], ["H", 0.6667, 0.1667, 0.3225], ["H", 0.8333, 0.5, 0.3225], ["H", 0.0, 0.8333, 0.3225], ["H", 1.0, 0.3333, 0.3225], ["Ga", 0.9984, 0.4971, 0.0001], ["Ga", 0.1637, 0.8296, 0.0006], ["Ga", 0.0018, 0.005, 1.0], ["Ga", 0.1747, 0.338, 0.0007], ["Ga", 0.3324, 0.6686, 0.0014], ["Ga", 0.3346, 0.1667, 0.9989], ["Ga", 0.5044, 0.4984, 0.0021], ["Ga", 0.6607, 0.8286, 0.9995], ["Ga", 0.4966, 0.0024, 0.9974], ["Ga", 0.6666, 0.3364, 0.9969], ["Ga", 0.8332, 0.6681, 0.0059], ["Ga", 0.8357, 0.1655, 0.998], ["N", 0.1637, 0.6624, 0.0139], ["N", 0.3296, 0.9973, 0.0126], ["N", 0.1701, 0.1697, 0.013], ["N", 0.3402, 0.5063, 0.0138], ["N", 0.4979, 0.8373, 0.0122], ["N", 0.5025, 0.3305, 0.0133], ["N", 0.6692, 0.6699, 0.015], ["N", 0.8292, 0.9975, 0.0119], ["N", 0.6692, 0.1689, 0.0105], ["N", 0.8341, 0.5006, 0.0127], ["N", 0.0001, 0.8372, 0.0131], ["N", 0.0014, 0.332, 0.0122], ["Ga", 0.1662, 0.666, 0.0526], ["Ga", 0.3336, 0.0001, 0.0517], ["Ga", 0.1681, 0.1673, 0.052], ["Ga", 0.3342, 0.501, 0.0527], ["Ga", 0.4997, 0.8348, 0.0517], ["Ga", 0.5006, 0.3321, 0.0521], ["Ga", 0.6661, 0.6676, 0.0535], ["Ga", 0.8324, 0.9998, 0.0516], ["Ga", 0.6668, 0.1668, 0.0507], ["Ga", 0.8329, 0.4982, 0.0525], ["Ga", 0.0014, 0.8354, 0.0528], ["Ga", 0.9999, 0.3326, 0.0518], ["N", 0.0, 0.5, 0.0652], ["N", 0.1667, 0.8333, 0.0652], ["N", 0.0, 0.0, 0.0652], ["N", 0.1667, 0.3333, 0.0652], ["N", 0.3333, 0.6667, 0.0652], ["N", 0.3333, 0.1667, 0.0652], ["N", 0.5, 0.5, 0.0652], ["N", 0.6667, 0.8333, 0.0652], ["N", 0.5, 0.0, 0.0652], ["N", 0.6667, 0.3333, 0.0652], ["N", 0.8333, 0.6667, 0.0652], ["N", 0.8333, 0.1667, 0.0652], ["Ga", 0.0, 0.5, 0.1046], ["Ga", 0.1667, 0.8333, 0.1046], ["Ga", 0.0, 0.0, 0.1046], ["Ga", 0.1667, 0.3333, 0.1046], ["Ga", 0.3333, 0.6667, 0.1046], ["Ga", 0.3333, 0.1667, 0.1046], ["Ga", 0.5, 0.5, 0.1046], ["Ga", 0.6667, 0.8333, 0.1046], ["Ga", 0.5, 0.0, 0.1046], ["Ga", 0.6667, 0.3333, 0.1046], ["Ga", 0.8333, 0.6667, 0.1046], ["Ga", 0.8333, 0.1667, 0.1046], ["N", 0.1667, 0.6667, 0.1175], ["N", 0.3333, 1.0, 0.1175], ["N", 0.1667, 0.1667, 0.1175], ["N", 0.3333, 0.5, 0.1175], ["N", 0.5, 0.8333, 0.1175], ["N", 0.5, 0.3333, 0.1175], ["N", 0.6667, 0.6667, 0.1175], ["N", 0.8333, 1.0, 0.1175], ["N", 0.6667, 0.1667, 0.1175], ["N", 0.8333, 0.5, 0.1175], ["N", 0.0, 0.8333, 0.1175], ["N", 1.0, 0.3333, 0.1175], ["Ga", 0.1667, 0.6667, 0.157], ["Ga", 0.3333, 1.0, 0.157], ["Ga", 0.1667, 0.1667, 0.157], ["Ga", 0.3333, 0.5, 0.157], ["Ga", 0.5, 0.8333, 0.157], ["Ga", 0.5, 0.3333, 0.157], ["Ga", 0.6667, 0.6667, 0.157], ["Ga", 0.8333, 1.0, 0.157], ["Ga", 0.6667, 0.1667, 0.157], ["Ga", 0.8333, 0.5, 0.157], ["Ga", 0.0, 0.8333, 0.157], ["Ga", 1.0, 0.3333, 0.157], ["N", 0.0, 0.5, 0.1699], ["N", 0.1667, 0.8333, 0.1699], ["N", 0.0, 0.0, 0.1699], ["N", 0.1667, 0.3333, 0.1699], ["N", 0.3333, 0.6667, 0.1699], ["N", 0.3333, 0.1667, 0.1699], ["N", 0.5, 0.5, 0.1699], ["N", 0.6667, 0.8333, 0.1699], ["N", 0.5, 0.0, 0.1699], ["N", 0.6667, 0.3333, 0.1699], ["N", 0.8333, 0.6667, 0.1699], ["N", 0.8333, 0.1667, 0.1699], ["Ga", 0.0, 0.5, 0.2093], ["Ga", 0.1667, 0.8333, 0.2093], ["Ga", 0.0, 0.0, 0.2093], ["Ga", 0.1667, 0.3333, 0.2093], ["Ga", 0.3333, 0.6667, 0.2093], ["Ga", 0.3333, 0.1667, 0.2093], ["Ga", 0.5, 0.5, 0.2093], ["Ga", 0.6667, 0.8333, 0.2093], ["Ga", 0.5, 0.0, 0.2093], ["Ga", 0.6667, 0.3333, 0.2093], ["Ga", 0.8333, 0.6667, 0.2093], ["Ga", 0.8333, 0.1667, 0.2093], ["N", 0.1667, 0.6667, 0.2222], ["N", 0.3333, 1.0, 0.2222], ["N", 0.1667, 0.1667, 0.2222], ["N", 0.3333, 0.5, 0.2222], ["N", 0.5, 0.8333, 0.2222], ["N", 0.5, 0.3333, 0.2222], ["N", 0.6667, 0.6667, 0.2222], ["N", 0.8333, 1.0, 0.2222], ["N", 0.6667, 0.1667, 0.2222], ["N", 0.8333, 0.5, 0.2222], ["N", 0.0, 0.8333, 0.2222], ["N", 1.0, 0.3333, 0.2222], ["H", 0.3333, 1.0, 0.2427], ["H", 0.1667, 0.1667, 0.2427], ["H", 0.3333, 0.5, 0.2427], ["H", 0.5, 0.8333, 0.2427], ["H", 0.6667, 0.6667, 0.2427], ["H", 0.6667, 0.1667, 0.2427], ["H", 0.8333, 0.5, 0.2427], ["H", 0.0, 0.8333, 0.2427], ["H", 1.0, 0.3333, 0.2427], ["Si", 0.3916, 0.5305, 0.701], ["O", 0.3814, 0.6695, 0.7008], ["Ge", 0.5118, 0.8263, 0.8718], ["O", 0.3102, 0.3771, 0.8678], ["O", 0.8519, 0.9761, 0.6511], ["Si", 0.0055, 0.0606, 0.6668], ["O", 0.7775, 0.9752, 0.7469], ["Si", 0.8917, 0.8112, 0.8144], ["O", 0.6472, 0.0059, 0.7908], ["O", 0.4782, 0.0037, 0.9609], ["O", 0.0375, 0.2178, 0.9233], ["Si", 0.0676, 0.9094, 0.6242], ["O", 0.8465, 0.3222, 0.9168], ["O", 0.2188, 0.3744, 0.9651], ["O", 0.579, 0.1299, 0.8313], ["Ge", 0.4206, 0.0991, 0.9416], ["O", 0.3953, 0.2638, 0.829], ["O", 0.2042, 0.5187, 0.6479], ["O", 0.693, 0.8287, 0.6023], ["O", 0.0179, 0.673, 0.7554], ["O", 0.5595, 0.8858, 0.8387], ["O", 0.4629, 0.5054, 0.6747], ["Si", 0.5907, 0.494, 0.6628], ["O", 0.9881, 0.3877, 0.6835], ["Si", 0.8227, 0.9006, 0.8903], ["O", 0.881, 0.1712, 0.9605], ["O", 0.6279, 0.2887, 0.6022], ["O", 0.5779, 0.5491, 0.8771], ["Si", 0.93, 0.0796, 0.838], ["O", 0.6973, 0.8835, 0.7005], ["Ge", 0.8644, 0.4905, 0.6849], ["Si", 0.6495, 0.0357, 0.8229], ["Si", 0.5759, 0.6386, 0.9481], ["O", 0.0788, 0.2225, 0.6561], ["O", 0.7845, 0.6135, 0.5997], ["O", 0.5012, 0.8544, 0.7491], ["Si", 0.9485, 0.0808, 0.9419], ["O", 0.8361, 0.7608, 0.8851], ["O", 0.3596, 0.2171, 0.6027], ["Si", 0.712, 0.6117, 0.897], ["O", 0.0736, 0.4852, 0.7314], ["O", 0.4799, 0.949, 0.6939], ["O", 0.1594, 0.7069, 0.9145], ["O", 0.8989, 0.9606, 0.8156], ["Ge", 0.088, 0.6489, 0.7264], ["Si", 0.8666, 0.6397, 0.7647], ["O", 0.7409, 0.6876, 0.8252], ["O", 0.6617, 0.8584, 0.8882], ["O", 0.1011, 0.0056, 0.6512], ["O", 0.9414, 0.212, 0.7292], ["O", 0.426, 0.5723, 0.932], ["O", 0.5288, 0.357, 0.645], ["O", 0.1155, 0.7763, 0.9657], ["O", 0.847, 0.1376, 0.6023], ["O", 0.7762, 0.1279, 0.6945], ["Ge", 0.4608, 0.956, 0.6317], ["O", 0.6208, 0.983, 0.6456], ["O", 0.8624, 0.9573, 0.9209], ["O", 0.9162, 0.0175, 0.8682], ["O", 0.4896, 0.9409, 0.5983], ["Si", 0.1732, 0.9255, 0.8445], ["O", 0.7522, 0.4936, 0.9046], ["O", 0.4757, 0.6952, 0.6383], ["Ge", 0.6397, 0.976, 0.6807], ["O", 0.1746, 0.9156, 0.6014], ["Si", 0.4916, 0.2423, 0.6212], ["Si", 0.4402, 0.534, 0.8621], ["O", 0.5609, 0.5161, 0.9677], ["O", 0.6169, 0.7803, 0.9644], ["O", 0.8973, 0.77, 0.7836], ["Ge", 0.5993, 0.3757, 0.7749], ["O", 0.2336, 0.3983, 0.6989], ["O", 0.2886, 0.9779, 0.8201], ["O", 0.2868, 0.6449, 0.9633], ["O", 0.6881, 0.6646, 0.9257], ["O", 0.5722, 0.3489, 0.74], ["O", 0.2508, 0.7952, 0.7263], ["O", 0.2832, 0.6168, 0.6], ["O", 0.4593, 0.5661, 0.8299], ["O", 0.6184, 0.7608, 0.7827], ["O", 0.0001, 0.6502, 0.6963], ["O", 0.8151, 0.3798, 0.7134], ["O", 0.0216, 0.825, 0.8316], ["Ge", 0.712, 0.3545, 0.9269], ["O", 0.686, 0.6364, 0.6459], ["Ge", 0.6287, 0.5075, 0.7243], ["O", 0.8273, 0.4745, 0.6505], ["O", 0.9855, 0.7537, 0.6364], ["Ge", 0.4145, 0.82, 0.7187], ["Ge", 0.5891, 0.6293, 0.8055], ["O", 0.4471, 0.1013, 0.6388], ["Si", 0.3158, 0.6548, 0.6312], ["O", 0.8105, 0.1217, 0.8336], ["Ge", 0.1389, 0.6564, 0.9477], ["Ge", 0.272, 0.8652, 0.8984], ["Si", 0.9469, 0.3467, 0.7167], ["Ge", 0.8934, 0.5872, 0.622], ["O", 0.2836, 0.9963, 0.9192], ["O", 0.5476, 0.2163, 0.9188], ["O", 0.1919, 0.063, 0.8607], ["O", 0.6844, 0.4976, 0.6899], ["Si", 0.8353, 0.0444, 0.7158], ["O", 0.0046, 0.4872, 0.9616], ["O", 0.9723, 0.9652, 0.6043], ["O", 0.4436, 0.9054, 0.8922], ["O", 0.5335, 0.4824, 0.785], ["O", 0.9884, 0.5307, 0.6034], ["O", 0.4948, 0.5258, 0.5997], ["Si", 0.2763, 0.506, 0.9456], ["Ge", 0.2444, 0.2296, 0.8476], ["Ge", 0.8273, 0.9909, 0.6176], ["O", 0.1518, 0.482, 0.9251], ["O", 0.1946, 0.8329, 0.867], ["Ge", 0.5917, 0.6631, 0.6206], ["O", 0.089, 0.2092, 0.8337], ["O", 0.3987, 0.6466, 0.8736], ["Si", 0.6425, 0.9008, 0.7667], ["O", 0.0101, 0.0217, 0.9639], ["O", 0.3135, 0.7959, 0.6407], ["O", 0.3575, 0.1791, 0.9629], ["O", 0.5076, 0.2038, 0.7853], ["O", 0.7812, 0.486, 0.7795], ["Ge", 0.1337, 0.3836, 0.6705], ["O", 0.7763, 0.6423, 0.7387], ["Ge", 0.4401, 0.1412, 0.8173], ["O", 0.488, 0.5353, 0.7258], ["O", 0.9686, 0.0393, 0.6984], ["O", 0.7189, 0.3702, 0.9618], ["Ge", 0.9839, 0.3355, 0.9354]]}, "definitions": "The barrier for holes is the channel's valence edge less the insulator's, and that for electrons is the insulator's conduction edge less the channel's. By our own rule, the glass's valence edge passes over one filled level for every 20 anions, which in oxides usually puts it 0.2 to 0.7 eV under the highest, and with nitrogen can put it further. Its conduction edge passes over up to as many empty levels that are spread over fewer than ten atoms.", "run_times": ["r²SCAN and HSE06 on the channel's crystal (4 atoms): 11 s on 16 vCPUs (Intel Xeon).", "melt, quench and vibrations of the glass with PET-MAD, 6 runs (114 atoms): 1,034 to 2,218 s each on 4 vCPUs (AMD EPYC, Intel Xeon).", "r²SCAN relaxation of the glass in the DFT code, 6 runs (114 atoms): 96 to 491 s each on 16 vCPUs (AMD EPYC).", "levels of the glass in the DFT code, once with HSE06 and twice with dielectric-dependent PBE0, 6 runs (114 atoms): 272 to 315 s each on 16 vCPUs (AMD EPYC).", "melt and quench of the insulator on the channel with PET-MAD, 10 runs (297 atoms): 631 to 1,706 s each on 16 vCPUs (AMD EPYC, Intel Xeon).", "r²SCAN relaxation of the stack in the DFT code, 10 runs (387 atoms): 325 to 728 s each on 16 vCPUs (AMD EPYC, Intel Xeon)."]}